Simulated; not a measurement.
{"formula": "GaTaO4", "space_group": "I4_1md", "property": "refractive index and optical absorption", "method": {"name": "r²SCAN by independent particles, moved to HSE06's gap, without excitons, local fields, phonons or spin–orbit coupling", "program": "dft", "known_error": "In our tests on 54 crystals with direct gaps over 1.2 eV, it missed the refractive index measured below the gap by 3% on average, while Abbe numbers were about a quarter too high, and absorption near the edge was often only half the measured."}, "notes": ["The onsets share the error of HSE06's gap. In our tests on 35 oxides of early transition metals to which it gave over 4 eV, HSE06's gap was always wider than the measured one, mostly an edge of absorption, by 1.0 eV on average.", "The remaining notes are on the crystal's structure and ground state.", "The gap in r²SCAN is typically 20 to 30% too narrow, by our tests."], "caution": "The crystal's structure or ground state is in some doubt; see the notes after the results.", "values": {"refractive_index_at_long_wavelengths": 2.1, "electronic_permittivity": 4.39, "refractive_index_at_589_nm": 2.14, "refractive_index_at_589_nm_by_polarisation": {"across c": 2.11, "along c": 2.21}, "birefringence_at_long_wavelengths": 0.097, "birefringence_at_589_nm": 0.1, "abbe_number": 33, "onset_of_direct_absorption_at_1_per_μm_eV": 4.92, "onset_above_band_gap_eV": 0.88, "onset_of_direct_absorption_at_10_per_μm_eV": 5.7, "direct_absorption_at_589_nm_per_μm": 0, "efficiency_of_an_ideal_solar_cell_0.5_μm_thick_by_direct_absorption_percent": 0.0}, "structure": {"cell": {"a": 6.56, "c": 6.051}, "sites": [["Ga", "4a", 0, 0, 0], ["Ta", "4a", 0, 0, 0.49], ["O", "8b", 0, 0.1956, 0.7513], ["O", "8b", 0, 0.2006, 0.2571]], "relaxed_in": "r²SCAN", "starting_structure": "a calculated one from the Alexandria database"}, "ground_state": {"method": "r²SCAN", "program": "dft", "energy_above_hull_meV_per_atom": 40, "magnetic_order": "none"}, "notes_on_the_results": {"notes": ["Every transition is moved up by 1.11 eV, which makes the least direct gap 4.05 eV, as in HSE06. That is also its band gap.", "The transition across r²SCAN's least direct gap, at Γ, is forbidden or nearly so: its Kane energy 2|p|²/m is under 0.01 eV. The first transition at that point whose mean Kane energy is 1 eV or more lies 1.73 eV higher.", "Direct absorption that is under 1 per μm, but can still matter in a thick piece, begins at the least direct gap of 4.05 eV.", "Some polarisation reaches 1 per μm at 4.88 eV, and at 5.12 eV all of them do, a spread of 0.24 eV. By axis, it is first reached at 4.88 eV across c and 5.12 eV along c.", "Up to 11 eV, the mean ε₂, smoothed by 0.1 eV, has peaks of 6.7 at 6.1 eV, 7.2 at 6.6 eV and 3.6 at 9.9 eV.", "The remaining notes are on the crystal's structure and ground state.", "The crystal lies 40 meV per atom above another structure of this formula, one built by analogy with a form of InTaO₄, in space group P2/c."]}, "run_times": {"this_property": ["HSE06 single point (12 atoms, 4×4×4 k-mesh): 9 s on 16 vCPUs (AMD EPYC).", "r²SCAN single point with independent-particle optics (12 atoms, 5×5×5 k-mesh, 92 bands, k·p interpolation between the k-points): 57 s on 4 vCPUs (AMD EPYC).", "r²SCAN single point with independent-particle optics (12 atoms, 5×5×5 k-mesh, 1 k-point for the optics, 28 empty bands): 11 s on 4 vCPUs (AMD EPYC).", "Together these used 6.9 vCPU-minutes."]}}